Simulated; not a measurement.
{"material": "amorphous SiO₂/largely crystalline HfO₂ with an oxide layer of 75% Rb and 25% Ga", "family": "dipole layers between amorphous silica and largely crystalline hafnia", "design": {"dopant": "Ga", "codopant": "Rb", "share": 75}, "added_cations_1e14_per_cm2": {"Ga": 1.81, "Rb": 5.44}, "method": "Learned potentials made this structure. NEP89 quenched the two films, and PET-MAD relaxed them, and then, with every mass set to 25 u, melted the middle of the stack at 5000 K, held it at 3200 K for 4.5 ps, cooled it to 1400 K in 9 ps and then to 100 K, and relaxed it. r²SCAN at 500 eV (PAW, Γ point, dipole correction) then relaxed it for up to 12 steps, towards 0.12 eV/Å. Atoms tagged 0 stayed where the potentials put them, and those tagged 2 moved as one body. The undoped stacks' and crystalline oxides' values were calculated beforehand in the DFT code, with the same PAW files. A threshold shift is the vacuum step of a blank, which is the same stack with a layer of HfO₂, less this stack's.", "check_against_measurements": "This method missed its check: for six elements, differences between mean shifts were 0.32 V off, where 0.25 was allowed and predicting no change gives 0.44. That supports a large change's direction, and not its size. The other quantities are unchecked. No measured shift was compared for Ga. No measured shift was compared for Rb.", "limits": "There is no silicon channel, gate metal or fixed charge, and the layer was put at the interface by hand. The potentials have no explicit long-range electrostatics. PET-MAD's energies favour large dipoles more than r²SCAN's do, so it probably exaggerates differences between layers. The slab's free faces can set its gap. The melt's height is fixed by an assumed volume for each oxide, which the added thickness mostly repeats.", "note": "This is one small glass. Its step scatters from glass to glass by 0.6 to 1.2 V, depending on the layer, so only the mean of many is a prediction. A state's shares are as the DFT code divides it among the atoms, and another division would give other shares.", "zero_of_the_shifts": "The blank only adds HfO₂ to HfO₂, which should shift nothing, yet its vacuum step lies 0.26 ± 0.05 V from that of the stack with no layer, for an unknown cause. So the zero of these shifts is unsure by about that much, and those from the blank were mostly more negative than the measured ones.", "threshold_shift_of_all_cells_V": {"mean": -1.394, "standard_error": 0.114, "cells": 125, "mean_from_the_stack_with_no_layer": -1.127}, "r2SCAN": {"vacuum_step_hafnia_less_silica_eV": 1.591, "slab_gap_eV": 2.339, "highest_filled_state_shares": {"O": 0.92, "Si": 0.0, "Hf": 0.06, "Ga": 0.0, "Rb": 0.02}, "lowest_empty_state_shares": {"O": 0.69, "Si": 0.22, "Hf": 0.0, "Ga": 0.04, "Rb": 0.05}, "threshold_shift_V": -2.886, "largest_force_left_eV_per_angstrom": 0.112, "dopants": {"Ga": {"effective_coordination_number": 3.64, "oxygen_bond_angstrom": 1.833, "share_of_its_oxygens_on_Si": 0.43, "share_of_its_oxygens_on_Hf": 0.43}, "Rb": {"effective_coordination_number": 5.11, "oxygen_bond_angstrom": 2.895, "share_of_its_oxygens_on_Si": 0.44, "share_of_its_oxygens_on_Hf": 0.52}}, "Si_O_Si_bridges": 46, "oxygens_on_one_Si": 4, "O_O_bonds": 0}, "structure_from_the_learned_potentials": {"cell_angstrom": [10.5, 10.5, 29.0], "elements": "O O Si O O O O Si O O O Si O O O Si O Si Si O O O O O O O Si O Si Si O O O Si O O Si O Si O Si O O O O Si O O Si O Si O O O O Si O O Si O O Si Si O O Si Si O Si Si O O O O Hf O O O O O O O O O Hf Hf O Hf Hf O O Hf O Hf O O O Hf O Hf Hf O O O O O O Hf Hf O O O Hf Hf O O Hf O Hf O O Hf O O O Hf O O O O Hf Hf O Hf O O O Hf O O O O Hf Hf O O O Ga Rb Rb Rb Rb O Rb Ga O Rb O", "tags": "10001001100001100100101100100110101011111001100111110011100001001111001122121112221222121112211211212121222122111212121122221221111222112111212111111111111111", "positions_angstrom": [[6.425, 8.953, 9.852], [10.329, 9.98, 5.393], [3.38, 1.358, 6.096], [6.757, 5.049, 8.29], [0.619, 9.434, 9.994], [6.169, 8.656, 5.593], [4.841, 9.188, 7.775], [3.607, 9.196, 11.704], [7.638, 3.766, 12.805], [3.032, 5.545, 5.168], [8.821, 7.913, 5.469], [7.364, 7.682, 6.136], [7.902, 3.769, 6.321], [8.526, 7.258, 10.1], [3.539, 1.87, 10.434], [0.332, 0.782, 6.211], [10.494, 8.426, 7.501], [4.351, 2.021, 9.033], [10.331, 9.633, 8.59], [9.469, 2.91, 8.317], [9.179, 4.155, 10.598], [4.723, 3.605, 8.917], [5.541, 5.81, 10.588], [5.511, 0.866, 9.185], [10.488, 4.592, 6.613], [1.016, 7.548, 5.202], [10.276, 3.508, 9.604], [3.54, 8.05, 5.83], [9.413, 3.357, 6.756], [5.656, 6.664, 12.104], [10.159, 3.103, 12.811], [0.295, 0.471, 7.815], [0.732, 2.57, 10.532], [10.304, 8.426, 5.871], [4.524, 7.913, 12.057], [1.853, 0.997, 5.776], [0.469, 9.4, 11.63], [7.152, 7.414, 12.231], [3.803, 1.656, 12.011], [8.639, 1.205, 14.717], [1.244, 3.18, 12.006], [9.912, 2.078, 5.889], [6.963, 6.157, 5.832], [6.628, 3.372, 10.484], [0.786, 4.699, 9.073], [3.625, 4.202, 5.934], [1.872, 6.428, 7.333], [2.017, 8.923, 12.038], [7.798, 8.405, 9.186], [3.837, 9.455, 10.113], [5.922, 4.532, 9.603], [2.408, 2.194, 12.692], [3.558, 1.579, 7.703], [3.666, 2.724, 5.244], [7.651, 1.347, 11.933], [5.173, 9.767, 9.229], [4.026, 0.091, 12.455], [4.324, 0.111, 5.629], [2.386, 6.914, 5.85], [5.187, 4.408, 6.301], [7.48, 7.823, 7.736], [8.682, 7.205, 11.73], [4.714, 9.126, 6.174], [2.556, 3.998, 7.157], [9.225, 5.847, 12.512], [9.073, 4.262, 12.208], [6.738, 2.669, 11.934], [5.191, 2.413, 12.5], [6.7, 4.818, 6.678], [1.29, 4.928, 7.569], [1.626, 4.678, 12.089], [8.768, 9.693, 9.018], [6.427, 5.701, 23.768], [1.176, 8.455, 22.007], [2.906, 3.212, 18.627], [1.168, 5.727, 21.816], [4.676, 7.315, 18.162], [9.889, 8.151, 16.264], [1.29, 4.551, 18.167], [4.68, 8.457, 21.996], [4.679, 0.482, 21.811], [6.427, 0.451, 23.763], [9.892, 7.011, 19.631], [2.924, 5.702, 23.762], [9.929, 9.575, 22.305], [8.175, 1.738, 23.4], [2.937, 1.797, 20.036], [8.175, 6.987, 23.398], [1.134, 0.65, 19.669], [1.218, 9.758, 18.171], [9.956, 1.856, 19.878], [4.676, 1.74, 23.394], [4.675, 3.205, 22.005], [4.702, 0.689, 19.635], [6.322, 4.54, 20.103], [9.926, 8.14, 23.832], [8.121, 4.362, 18.301], [8.296, 0.64, 19.58], [6.424, 8.142, 23.819], [4.672, 5.9, 19.701], [4.676, 6.992, 23.389], [7.859, 7.143, 18.058], [6.424, 2.892, 23.829], [4.512, 2.041, 18.023], [1.172, 3.202, 22.004], [9.924, 5.698, 23.768], [8.182, 8.452, 22.007], [9.903, 8.446, 18.114], [9.922, 4.322, 22.298], [9.923, 2.89, 23.825], [6.39, 7.063, 20.123], [9.975, 4.562, 20.107], [8.144, 5.863, 19.654], [2.923, 4.323, 22.298], [8.602, 1.763, 17.79], [2.93, 8.141, 23.819], [2.945, 8.471, 18.622], [9.93, 0.449, 23.777], [10.028, 3.303, 18.347], [2.949, 9.801, 20.153], [2.924, 2.891, 23.825], [2.929, 9.574, 22.294], [8.182, 0.476, 21.82], [4.678, 5.727, 21.812], [2.937, 7.071, 20.06], [1.175, 1.738, 23.397], [2.931, 0.45, 23.761], [4.712, 9.785, 18.158], [8.082, 9.662, 18.189], [6.408, 9.831, 20.188], [6.288, 3.319, 18.273], [6.426, 4.323, 22.299], [8.173, 3.198, 22.005], [1.173, 6.989, 23.396], [6.512, 1.781, 19.589], [6.667, 3.056, 16.268], [8.174, 5.726, 21.816], [1.163, 5.952, 19.648], [2.954, 4.545, 20.174], [9.931, 9.833, 20.115], [1.172, 0.48, 21.816], [1.404, 7.262, 18.056], [6.433, 9.574, 22.294], [6.403, 8.443, 18.687], [0.044, 0.249, 12.398], [4.597, 4.541, 18.111], [9.857, 8.277, 12.077], [9.145, 1.277, 13.004], [2.54, 6.439, 10.346], [6.019, 0.272, 15.723], [0.626, 0.255, 15.667], [4.373, 4.066, 14.941], [1.283, 2.035, 18.079], [0.785, 5.923, 15.584], [8.419, 2.498, 16.028], [5.408, 5.756, 13.335], [7.684, 6.058, 15.512], [9.82, 3.623, 16.279]]}, "structure_after_r2SCAN": {"cell_angstrom": [10.5, 10.5, 29.0], "elements": "O O Si O O O O Si O O O Si O O O Si O Si Si O O O O O O O Si O Si Si O O O Si O O Si O Si O Si O O O O Si O O Si O Si O O O O Si O O Si O O Si Si O O Si Si O Si Si O O O O Hf O O O O O O O O O Hf Hf O Hf Hf O O Hf O Hf O O O Hf O Hf Hf O O O O O O Hf Hf O O O Hf Hf O O Hf O Hf O O Hf O O O Hf O O O O Hf Hf O Hf O O O Hf O O O O Hf Hf O O O Ga Rb Rb Rb Rb O Rb Ga O Rb O", "tags": "10001001100001100100101100100110101011111001100111110011100001001111001122121112221222121112211211212121222122111212121122221221111222112111212111111111111111", "positions_angstrom": [[6.43, 8.955, 9.846], [10.329, 9.98, 5.393], [3.38, 1.358, 6.096], [6.757, 5.049, 8.29], [0.665, 9.327, 9.932], [6.169, 8.656, 5.593], [4.841, 9.188, 7.775], [3.611, 9.171, 11.69], [7.64, 3.681, 12.802], [3.032, 5.545, 5.168], [8.821, 7.913, 5.469], [7.364, 7.682, 6.136], [7.902, 3.769, 6.321], [8.512, 7.233, 10.091], [3.527, 1.849, 10.42], [0.332, 0.782, 6.211], [10.494, 8.426, 7.501], [4.352, 2.021, 9.038], [10.331, 9.633, 8.59], [9.469, 2.91, 8.317], [9.171, 4.109, 10.577], [4.723, 3.605, 8.917], [5.529, 5.862, 10.512], [5.516, 0.868, 9.17], [10.488, 4.592, 6.613], [1.016, 7.548, 5.202], [10.286, 3.487, 9.602], [3.54, 8.05, 5.83], [9.413, 3.357, 6.756], [5.655, 6.64, 12.063], [10.123, 2.991, 12.754], [0.295, 0.471, 7.815], [0.741, 2.525, 10.49], [10.304, 8.426, 5.871], [4.538, 7.901, 12.04], [1.853, 0.997, 5.776], [0.495, 9.31, 11.564], [7.148, 7.381, 12.219], [3.788, 1.629, 12.003], [8.577, 0.749, 14.469], [1.196, 3.102, 12.0], [9.912, 2.078, 5.889], [6.963, 6.157, 5.832], [6.609, 3.415, 10.49], [0.79, 4.686, 9.068], [3.625, 4.202, 5.934], [1.872, 6.428, 7.333], [2.03, 8.848, 11.998], [7.801, 8.394, 9.196], [3.847, 9.456, 10.104], [5.91, 4.549, 9.598], [2.394, 2.167, 12.669], [3.558, 1.579, 7.703], [3.666, 2.724, 5.244], [7.64, 1.329, 11.744], [5.18, 9.769, 9.229], [3.985, 0.065, 12.451], [4.324, 0.111, 5.629], [2.386, 6.914, 5.85], [5.187, 4.408, 6.301], [7.48, 7.823, 7.736], [8.678, 7.153, 11.731], [4.714, 9.126, 6.174], [2.556, 3.998, 7.157], [9.191, 5.772, 12.467], [9.065, 4.18, 12.189], [6.726, 2.635, 11.9], [5.187, 2.364, 12.454], [6.7, 4.818, 6.678], [1.29, 4.928, 7.569], [1.517, 4.618, 12.08], [8.774, 9.686, 9.029], [6.502, 5.037, 23.407], [1.252, 7.791, 21.646], [2.987, 2.564, 18.283], [1.244, 5.063, 21.455], [4.768, 6.671, 17.77], [9.967, 7.589, 15.923], [1.37, 3.917, 17.811], [4.756, 7.793, 21.635], [4.755, -0.182, 21.45], [6.502, -0.213, 23.402], [10.006, 6.38, 19.322], [3.0, 5.038, 23.401], [10.005, 8.911, 21.944], [8.25, 1.074, 23.04], [2.998, 1.154, 19.674], [8.251, 6.323, 23.037], [1.201, -0.001, 19.31], [1.309, 9.133, 17.809], [10.004, 1.203, 19.473], [4.752, 1.076, 23.033], [4.751, 2.542, 21.644], [4.759, 0.049, 19.301], [6.423, 3.899, 19.749], [10.002, 7.476, 23.472], [8.21, 3.857, 17.918], [8.319, 0.017, 19.258], [6.5, 7.478, 23.459], [4.755, 5.265, 19.345], [4.752, 6.328, 23.028], [8.03, 6.616, 17.766], [6.5, 2.228, 23.468], [4.624, 1.407, 17.688], [1.248, 2.539, 21.644], [9.999, 5.034, 23.407], [8.258, 7.788, 21.646], [9.952, 7.82, 17.799], [9.997, 3.658, 21.937], [9.999, 2.226, 23.464], [6.464, 6.426, 19.734], [10.055, 3.918, 19.744], [8.246, 5.271, 19.332], [2.998, 3.659, 21.937], [8.401, 1.314, 17.52], [3.005, 7.477, 23.458], [3.023, 7.837, 18.259], [10.005, -0.215, 23.416], [10.104, 2.697, 18.025], [3.022, 9.155, 19.787], [2.999, 2.227, 23.464], [3.005, 8.91, 21.933], [8.258, -0.188, 21.459], [4.753, 5.063, 21.451], [3.032, 6.436, 19.685], [1.25, 1.074, 23.036], [3.006, -0.214, 23.401], [4.781, 9.154, 17.801], [8.131, 9.118, 17.8], [6.48, 9.181, 19.824], [6.422, 2.682, 18.007], [6.502, 3.659, 21.938], [8.248, 2.534, 21.644], [1.249, 6.325, 23.036], [6.542, 1.154, 19.352], [6.657, 2.661, 15.908], [8.249, 5.062, 21.455], [1.264, 5.313, 19.303], [3.026, 3.903, 19.81], [9.988, 9.188, 19.724], [1.247, -0.184, 21.455], [1.471, 6.629, 17.704], [6.508, 8.911, 21.933], [6.475, 7.834, 18.327], [0.068, 0.205, 12.206], [4.691, 3.898, 17.791], [9.882, 8.206, 12.036], [9.101, 1.101, 12.832], [2.55, 6.344, 10.458], [6.004, -0.162, 15.536], [0.582, -0.285, 15.414], [4.448, 3.994, 15.024], [1.337, 1.405, 17.722], [0.911, 5.369, 15.31], [8.381, 2.063, 15.763], [5.36, 5.651, 13.213], [7.833, 5.546, 15.362], [9.917, 2.997, 15.947]]}, "run_times": ["melt and quench of 2 cells with the learned potential PET-MAD, 64 runs (158 atoms): 2,617 to 5,335 s each on 4 vCPUs (AMD EPYC, Intel Xeon).", "r²SCAN relaxation, 125 runs (158 atoms): 124 to 1,173 s each on 16 vCPUs (AMD EPYC, Intel Xeon).", "HSE06 single point, 4 runs (158 atoms): 615 to 832 s each on 16 vCPUs (Intel Xeon)."]}